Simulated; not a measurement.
{"formula": "Y5Zn2Al", "space_group": "I4/mcm", "property": "magnetic ground state among collinear orders", "method": {"name": "r²SCAN", "program": "dft", "known_error": "On metals with no moment on V to Ni or in an f shell in our tests, it told rightly whether a magnet has a net moment or is an antiferromagnet in 4 of 7, gave moments to 7 of 18 that have no magnetic order, and made weak magnets' moments several times too large. Its competing phases and elements may have used any of our builds. Put on one zero, their energies agreed within 0.13 meV per atom in nine of ten, but about one magnetic run in fifty ended in another state."}, "notes": ["The moments are spins alone, and a site's is that within a sphere whose radius is about 0.4 of its atom's shortest bond.", "A label such as Y2 counts that element's sites, in the structure's order."], "caution": "Some of these results are doubtful; see the notes after them.", "structure": {"cell": {"a": 7.959, "c": 13.122}, "sites": [["Y", "4c", 0, 0, 0], ["Y", "16l", 0.1621, 0.6621, 0.1466], ["Zn", "8h", 0.3722, 0.8722, 0], ["Al", "4a", 0, 0, 0.25]], "relaxed_in": "r²SCAN", "starting_structure": "a calculated one from the Alexandria database"}, "values": {"magnetic_order": "ferromagnetic", "kind_of_order_is_decided_in_this_method": false, "net_moment_μB_per_formula_unit": 0.9, "magnetisation_T": 0.05, "site_moments_μB": {"Y2": 0.07, "Al": 0.04}, "spin_polarisation_at_fermi_level_percent": -3, "list_of_orders": [{"order": "parallel spins", "energy_meV_per_magnetic_atom": 0}, {"order": "no moments", "energy_meV_per_magnetic_atom": 5.4}]}, "ground_state": {"method": "r²SCAN", "program": "dft", "energy_above_hull_meV_per_atom": 23}, "notes_on_the_results": {"notes": ["By their coarse meshes of k-points, the list's energies can be several meV off.", "The polarisation is averaged over about 0.1 eV, and is negative since it favours the minority spin.", "The magnetic order is undecided, since a rougher run with opposed spins, which are slight within the atomic spheres, ended near or below parallel spins and wasn't followed up. The values are for the lowest of the other states. DFT often gives a metal weak moments that the real one lacks, so this one's may not be real.", "No state is clearly lower than this one, of those found from seven collinear starts. The list's distances and energies, per magnetic atom, are from rougher runs with fewer k-points, on the structure relaxed from parallel spins. With the two compared states relaxed and with the full k-points, the best other state lies 5.3 meV per magnetic atom higher. One rougher run, whose opposed spins are slight within the atomic spheres, ended 0.4 meV per magnetic atom below parallel spins, and isn't counted among the other states. So parallel spins may lead by less or not at all. The atoms that count as magnetic here are 4/5 of the Y."]}}